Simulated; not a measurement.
{"formula": "Ru2Ga", "space_group": "I4/mmm", "property": "Bader charges", "method": {"name": "r²SCAN, with Bader's analysis of the density", "program": "our DFT code", "known_error": "In our tests on over 100 crystals, our DFT code's and VASP's mean charges of an element differed by 0.01 e in the median, and by about 0.3 e at most, in perchlorates, where our DFT code's match a calculation with all the electrons."}, "notes": ["A Bader charge is not an oxidation state: in a salt it's usually smaller, and in an alloy it also counts how the atoms share the space.", "Our own script averages the atoms' charges, and gives any maximum of the density on a bond between two like atoms of a non-metal or metalloid to those atoms.", "Electrons between the atoms, as in an electride, count as an atom's unless the density has a maximum there."], "values": {"mean_charges_e": {"Ru": -0.16, "Ga": 0.33}, "mean_basin_volumes_Å3": {"Ru": 14.6, "Ga": 12.2}}, "structure": {"cell": {"a": 2.755, "c": 10.896}, "sites": [["Ru", "4e", 0, 0, 0.3274], ["Ga", "2a", 0, 0, 0]], "relaxed_in": "r²SCAN", "starting_structure": "a calculated one from the Alexandria database"}, "ground_state": {"method": "r²SCAN", "program": "our DFT code", "energy_above_hull_meV_per_atom": 65, "magnetic_order": "none"}, "run_times": {"this_property": ["Our DFT code, r²SCAN single point with Bader charges (3 atoms, 5,400 k-points): 29 s on 4 vCPUs (Intel Xeon)."]}}